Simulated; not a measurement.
{"fragment": "Cu(CH3CH(CH2)CH3)", "formula": "CuC4H9", "abbreviations": {"CH3CH(CH2)CH3": "isobutyl, C4H9"}, "face": "θ-CuAl₂(001)", "about": "Part of a network of reactions for the thermal atomic layer deposition of CuAl2 on itself. The slab was cut from the crystal at rev-vdW-DF2's lattice (a = 6.044, c = 4.870 Å), and is 7.1 Å thick, with its lowest 55% of atoms held and Al outermost. In rev-vdW-DF2 it had the lowest surface energy of 29 endings of 9 low-index faces that aren't polar, each in its smallest cell, at chemical potentials midway between those of the film's equilibria with its two neighbouring solids. In rev-vdW-DF2's tests of this slab with Cl, CO and an adatom, a finer k-mesh than the energies' moved an energy of adsorption by up to 0.07 eV (5.8%), a wider cell (where the site was the same) by 0.02 eV (1.8%), and more held layers by 0.10 eV (8.0%), where the percentages are of those energies' mean size. The film is taken to be this form of the crystal, though it may grow in another, or be amorphous.", "method": "Plane-wave PAW DFT. rev-vdW-DF2 made the structures and vibrations, from starts that learned potentials proposed, and r²SCAN+rVV10, optB88-vdW and RPBE are single points on those structures. optB88-vdW is close kin to rev-vdW-DF2, so their agreement shows little, and RPBE has no dispersion, so it binds large fragments too weakly. A star marks what is adsorbed. Each fragment is alone in its cell on a clean face, where a film that grows is crowded and rough. Energies are electronic, with no zero-point energy unless they say so. The slab is Al64Cu24, with its lowest 48 atoms held, in a cell of 1.46 nm² by 25 Å, with a dipole correction. Its k-mesh is 3×3 for structures and 3×3 for energies, which are extrapolated from a Gaussian smearing of 0.2 eV. Each energy had a search for lower electronic states. rev-vdW-DF2's also tested for a magnet, and the other methods have spin only where it found one. Free molecules and solids were relaxed in rev-vdW-DF2 too, in cells and meshes of their own, and each method has one cutoff for them and the slab. Atoms count as bonded within 1.22 times the sum of their covalent radii plus 0.1 Å, and hollows of different stacking aren't told apart. Wavenumbers are with the slab held still, so by the reduced mass the stretch of a bond to one of its atoms is too low, by up to about half where that atom is much the lighter.", "search": "The learned potential PET-MAD relaxed 112 starts, which were made by docking it at random sites. It then tried 96 changes to the lowest. Another learned potential relaxed 144 more starts. DFT relaxed 5 of the proposed structures.", "known_errors": ["Against 9 binding energies of H, O and small molecules on Ru, Rh and Ir, derived from measurements, the mean absolute error was 0.33 eV (29% of the mean size) in rev-vdW-DF2, 0.49 (43%) in r²SCAN+rVV10, 0.33 (29%) in optB88-vdW and 0.29 (25%) in RPBE. In rev-vdW-DF2, all of them were too strong. RPBE's error is mostly that of NH₃ and two alkanes, which it binds too weakly or not at all. In rev-vdW-DF2, 7 differences between them of over 0.2 eV (0.61 on average) were 25% off, and 100% had the right sign. So rev-vdW-DF2 missed our pass mark (0.2 eV and 25%, with differences under 50% off and 85% right in sign). Trends between faces are barely tested. No measured case had a halogen, a precursor or a large ligand, or was on Mo or a compound.", "In all 26 whole reactions that were checked against tabulated enthalpies (of metal halides, carbonyls and RuO₄), all four methods put the way from the gaseous precursor to the film too far uphill, by a mean 1.6 to 1.9 eV a molecule (47% to 57% of the mean size). Their spread doesn't show this error, and how it's shared among the steps is unknown.", "A random 75 early fragments were searched again, about three times as hard and from another seed. In rev-vdW-DF2 that found a state over 0.1 eV lower (3% of a mean formation energy) in 6 of them, by at most 0.8 eV. The larger ones among them had had about 50 to 65 starts on PET-MAD, where later ones have 112."], "first_starts_that_became_something_else_on_PET-MAD": {"Cu* + CH3CH(CH2)CH3*": 1}, "formation_energy_eV": {"reaction": "Cu(solid) + 4 CH4(g) → Cu(CH3CH(CH2)CH3)* + 3.5 H2(g)", "rev-vdW-DF2": 2.43, "r²SCAN+rVV10": 2.83, "optB88-vdW": 2.37, "RPBE": 3.3, "range": "0.93 eV, 34% of their mean size (0.46 eV without RPBE)", "signs": "agree"}, "in_rev-vdW-DF2": {"bonded": "Cu to 4 Al and 1 Cu", "bonds_to_the_slab_Å": {"Cu1–Cu(s)": [2.42], "Cu1–Al(s)": [2.56, 2.56, 2.56, 2.57]}, "own_bonds_Å": {"Cu1–C2": 1.97, "C2–C5": 1.53, "C5–C7": 1.53, "C5–C11": 1.53}, "bader_charge_e": -0.8, "bader_charges_e": {"Cu1": -0.51, "C2": -0.22, "C5": 0.09, "C7": 0.02, "C11": 0.02}, "work_function_eV": {"clean": 4.06, "with_it": 4.18}, "d_band_centre_of_the_bonded_atoms_when_clean_eV": -3.8, "largest_move_of_a_slab_atom_Å": 0.15, "wavenumbers_cm-1": "34 46 60 91 98 130 131 176 233 248 346 362 424 523 625 783 891 938 940 981 986 1106 1167 1169 1262 1300 1337 1352 1390 1419 1428 1437 1447 2834 2882 2907 2913 2956 2963 2972 2995 2997", "poses_and_their_eV_above_it_on_the_structures_mesh": [["Cu to 4 Al and 1 Cu", 0.0], ["Cu to 4 Al and 1 Cu; C to 1 Al", 0.08]], "structure_Å": "Cu1 0.00 0.00 1.34; C2 -0.01 0.10 3.30; H3 -0.83 0.79 3.55; H4 0.94 0.61 3.57; C5 -0.15 -1.20 4.10; H6 -0.14 -0.91 5.17; C7 1.03 -2.15 3.88; H8 0.96 -3.03 4.54; H9 1.04 -2.51 2.84; H10 1.99 -1.65 4.08; C11 -1.48 -1.91 3.84; H12 -2.34 -1.23 3.98; H13 -1.61 -2.77 4.51; H14 -1.53 -2.28 2.80; Cu(s) 0.01 0.01 -1.08; Al(s) 0.98 2.03 0.11; Al(s) 2.02 -0.98 0.12; Al(s) -2.02 0.98 0.11; Al(s) -0.96 -2.02 0.10"}, "run_times": ["a search for a fragment's poses with the learned potential PET-MAD (102 atoms): 769 s on 16 vCPUs (AMD EPYC).", "relaxations with a learned potential, and not DFT (102 atoms): 27 s on one shared H100.", "rev-vdW-DF2 relaxation of a slab, 5 runs (102 atoms): 151 to 342 s each on 32 vCPUs (AMD EPYC).", "rev-vdW-DF2 relaxation of a slab (88 atoms): 45 s on 16 vCPUs (AMD EPYC).", "rev-vdW-DF2 single point on a slab, with a search for lower electronic states, 4 runs (88 to 102 atoms): 29 to 437 s each on 16 vCPUs (AMD EPYC, Intel Xeon).", "r²SCAN+rVV10 single point on a slab, with a search for lower electronic states, 2 runs (88 to 102 atoms): 112 to 150 s each on 16 vCPUs (AMD EPYC).", "optB88-vdW single point on a slab, with a search for lower electronic states, 2 runs (88 to 102 atoms): 32 to 58 s each on 16 vCPUs (AMD EPYC).", "RPBE single point on a slab, with a search for lower electronic states, 2 runs (88 to 102 atoms): 34 to 85 s each on 16 vCPUs (AMD EPYC, Intel Xeon).", "rev-vdW-DF2 force constants of an adsorbate by finite differences in the DFT code, 3 runs (102 atoms): 616 to 763 s each on 16 vCPUs (AMD EPYC)."]}